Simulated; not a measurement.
{"formula": "Bi3AsS6", "space_group": "P2_1/m", "property": "Raman spectrum", "method": {"name": "harmonic modes at Γ, from force constants by displacements in r²SCAN+rVV10, and Born charges and Raman tensors by perturbation theory in r²SCAN, with Placzek's formula for a powder's areas at 532 nm and 300 K, off resonance", "program": "The DFT code, with our own scripts for the modes, their symmetries and their areas", "known_error": "In our tests on 40 insulators, half of 110 measured Raman lines were met within 1.4%, and nine in ten within 7%; none of those crystals had an imaginary mode at Γ."}, "notes": ["Strongest means of largest area. Widths aren't calculated, and a narrow line may stand taller.", "A mode whose frequency is imaginary or zero has no Raman strength.", "Only a few kinds of bond are examined in naming a mode's motion, so it may also stretch others.", "A negative frequency is an imaginary one.", "Wavevectors q are in the reciprocal axes of the conventional cell.", "The vibrations are calculated without spin–orbit coupling, which can shift them with such heavy atoms.", "The remaining notes are on the crystal's structure and ground state.", "The ground state's two gaps alone don't show whether spin–orbit coupling has inverted the bands.", "Without spin–orbit coupling, the gap in r²SCAN+rVV10 of a compound of Pb, Bi or Po can be far wider than the real one, as it is in PbTe and Bi₂Te₃."], "caution": "Some of these results are doubtful; see the notes after them.", "structure": {"cell": {"a": 11.838, "b": 3.875, "c": 11.789, "beta": 108.04}, "sites": [["Bi", "2e", 0.0411, 0.25, 0.3344], ["Bi", "2e", 0.4315, 0.25, 0.8499], ["Bi", "2e", 0.6553, 0.25, 0.5718], ["As", "2e", 0.8092, 0.25, 0.0406], ["S", "2e", 0.0577, 0.25, 0.8986], ["S", "2e", 0.2282, 0.25, 0.2622], ["S", "2e", 0.3945, 0.25, 0.0667], ["S", "2e", 0.4352, 0.25, 0.6079], ["S", "2e", 0.7528, 0.25, 0.2061], ["S", "2e", 0.8723, 0.25, 0.5096]], "relaxed_in": "r²SCAN+rVV10", "starting_structure": "a calculated one from the Alexandria database"}, "values": {"lines_allowed_by_symmetry": 30, "strongest_line_cm-1": null, "strongest_line_percent_of_area": null, "strongest_line_efficiency_1e-9_per_cm_per_sr": null, "total_efficiency_1e-9_per_cm_per_sr": null, "lines": [{"frequency_cm-1": -43, "symmetry": "Bg", "area_percent_of_strongest": null, "kinetic_energy_and_motion": "As 93%"}, {"frequency_cm-1": 31, "symmetry": "Bg", "area_percent_of_strongest": null, "kinetic_energy_and_motion": "Bi 86%"}, {"frequency_cm-1": 40, "symmetry": "Ag", "area_percent_of_strongest": null, "kinetic_energy_and_motion": "Bi 69%, S 17%"}, {"frequency_cm-1": 41, "symmetry": "Ag", "area_percent_of_strongest": null, "kinetic_energy_and_motion": "Bi 74%, S 16%"}, {"frequency_cm-1": 46, "symmetry": "Ag", "area_percent_of_strongest": null, "kinetic_energy_and_motion": "Bi 86%"}, {"frequency_cm-1": 52, "symmetry": "Bg", "area_percent_of_strongest": null, "kinetic_energy_and_motion": "Bi 92%"}, {"frequency_cm-1": 55, "symmetry": "Bg", "area_percent_of_strongest": null, "kinetic_energy_and_motion": "Bi 95%"}, {"frequency_cm-1": 59, "symmetry": "Ag", "area_percent_of_strongest": null, "kinetic_energy_and_motion": "Bi 61%, As 20%, S 18%"}, {"frequency_cm-1": 84, "symmetry": "Ag", "area_percent_of_strongest": null, "kinetic_energy_and_motion": "As 41%, Bi 33%, S 25%"}, {"frequency_cm-1": 91, "symmetry": "Ag", "area_percent_of_strongest": null, "kinetic_energy_and_motion": "Bi 81%"}, {"frequency_cm-1": 97, "symmetry": "Ag", "area_percent_of_strongest": null, "kinetic_energy_and_motion": "Bi 48%, As 29%, S 23%"}, {"frequency_cm-1": 108, "symmetry": "Ag", "area_percent_of_strongest": null, "kinetic_energy_and_motion": "Bi 58%, S 35%"}, {"frequency_cm-1": 113, "symmetry": "Bg", "area_percent_of_strongest": null, "kinetic_energy_and_motion": "S 86%"}, {"frequency_cm-1": 131, "symmetry": "Ag", "area_percent_of_strongest": null, "kinetic_energy_and_motion": "S 65%, Bi 33%"}, {"frequency_cm-1": 134, "symmetry": "Bg", "area_percent_of_strongest": null, "kinetic_energy_and_motion": "S 99%; stretches As–S"}, {"frequency_cm-1": 151, "symmetry": "Ag", "area_percent_of_strongest": null, "kinetic_energy_and_motion": "S 86%"}, {"frequency_cm-1": 183, "symmetry": "Ag", "area_percent_of_strongest": null, "kinetic_energy_and_motion": "S 94%"}, {"frequency_cm-1": 185, "symmetry": "Bg", "area_percent_of_strongest": null, "kinetic_energy_and_motion": "S 93%"}, {"frequency_cm-1": 204, "symmetry": "Bg", "area_percent_of_strongest": null, "kinetic_energy_and_motion": "S 99%"}, {"frequency_cm-1": 207, "symmetry": "Bg", "area_percent_of_strongest": null, "kinetic_energy_and_motion": "S 99%"}, {"frequency_cm-1": 215, "symmetry": "Ag", "area_percent_of_strongest": null, "kinetic_energy_and_motion": "S 91%"}, {"frequency_cm-1": 219, "symmetry": "Bg", "area_percent_of_strongest": null, "kinetic_energy_and_motion": "S 94%"}, {"frequency_cm-1": 224, "symmetry": "Ag", "area_percent_of_strongest": null, "kinetic_energy_and_motion": "S 98%"}, {"frequency_cm-1": 243, "symmetry": "Ag", "area_percent_of_strongest": null, "kinetic_energy_and_motion": "S 89%"}, {"frequency_cm-1": 254, "symmetry": "Ag", "area_percent_of_strongest": null, "kinetic_energy_and_motion": "S 92%"}, {"frequency_cm-1": 269, "symmetry": "Ag", "area_percent_of_strongest": null, "kinetic_energy_and_motion": "S 84%"}, {"frequency_cm-1": 271, "symmetry": "Ag", "area_percent_of_strongest": null, "kinetic_energy_and_motion": "S 85%"}, {"frequency_cm-1": 281, "symmetry": "Ag", "area_percent_of_strongest": null, "kinetic_energy_and_motion": "S 97%"}, {"frequency_cm-1": 285, "symmetry": "Ag", "area_percent_of_strongest": null, "kinetic_energy_and_motion": "S 80%, As 15%"}, {"frequency_cm-1": 356, "symmetry": "Ag", "area_percent_of_strongest": null, "kinetic_energy_and_motion": "S 76%, As 24%; stretches As–S"}], "optical_modes_by_where_symmetry_allows_them": {"Raman": "20Ag + 10Bg", "infrared": "9Au + 18Bu"}, "mean_electronic_permittivity": 11.24}, "ground_state": {"method": "r²SCAN+rVV10", "program": "dft", "energy_above_hull_meV_per_atom": 71, "magnetic_order": "none"}, "notes_on_the_results": {"notes": ["Its lines under 50 cm⁻¹ aren't counted among the strongest, in the shares or in the efficiencies. They lie close to the laser's own line, and their areas go nearly as the inverse square of an unsure frequency. As calculated, and in percent of the strongest line above 50 cm⁻¹, those areas are 2 at 31, 31 at 40, 18 at 41 and 3 at 46 cm⁻¹.", "By the unsettled areas, the line of largest area above 50 cm⁻¹, at 134 cm⁻¹ and of symmetry Bg, has an efficiency of 46772 × 10⁻⁹ per cm and steradian, and 46% of the area of all the lines above 50 cm⁻¹. Together, they have 100629 × 10⁻⁹ per cm and steradian.", "No strongest line or area counts as a value, since the structure is unstable as calculated.", "In the vibration at 134 cm⁻¹, with the largest move of an atom taken as 0.1 Å, the first-order changes of length include −0.08 to +0.08 Å for As–S (2.25 to 2.46 Å long, and changing most at 2.46) and −0.02 to +0.02 Å for Bi–S (2.61 to 2.88 Å long, and changing most at 2.83).", "For the three strongest lines above 50 cm⁻¹ by the unsettled areas, the sites with at least 15% of the kinetic energy are: S1 (80%) in the Bg line at 134 cm⁻¹; S3 (49%) and S2 (18%) in the Ag line at 215 cm⁻¹; S2 (35%) and S1 (33%) in the Ag line at 269 cm⁻¹. An element's sites are numbered in the structure's order.", "With a least direct gap of only 0.81 eV in r²SCAN+rVV10, the Raman strengths are rough, and in our test a gap of 1.2 eV gave ZnO the wrong strongest line. They grow fast as a gap narrows, so any error in the gap shows in them, and a laser of 2.33 eV that is near the real gap, or above it, gives other strengths, by resonance.", "An imaginary frequency means that in r²SCAN+rVV10 the crystal would distort along that vibration. Moving the atoms along the vibration at 66i cm⁻¹ would lower the space group to P2_1.", "An imaginary mode, Au at 66i cm⁻¹, isn't Raman-active, and so isn't among the lines.", "Its harmonic spectrum, by frozen waves, has a mode of 67i cm⁻¹ at q = (0, 0, 1/2), so the crystal may distort at 0 K, and all of this is for the undistorted structure."]}, "run_times": {"this_property": ["r²SCAN+rVV10 finite-difference Γ-point phonons with their ground state (20 atoms, 48 k-points): 4.5 min on 16 vCPUs (AMD EPYC).", "r²SCAN DFPT permittivity and Born charges with their ground state (20 atoms, 48 k-points, 144-point k-mesh for the density and further k-points of its own for the field's response): 2.7 min on 16 vCPUs (AMD EPYC).", "r²SCAN DFPT Raman tensors and χ⁽²⁾ with their ground state (20 atoms, 24 k-points, 350-point k-mesh for the density and further k-points of its own for the field's response): 34 min on 16 vCPUs (Intel Xeon).", "Together these used 11 vCPU-hours."]}}